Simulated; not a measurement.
{"molecule": "CuF", "what": "How copper monofluoride ionises, takes up an electron and breaks into ions, in the gas", "formula": "CuF", "about": "Each species is calculated as one molecule in vacuum, in its lowest form found. Molecules are chosen to fill series, and some have never been made.", "series": ["The ions of MF, in the gas", "The ions of CuX, in the gas", "Ions by the loss of F from MF, in the gas", "Ions by the loss of X from CuX, in the gas"], "method": {"program": "PySCF 2.15.1, with density fitting. Our own code converges most of its orbitals, by direct minimisation, moves the atoms, and does some of its sums in a faster order.", "structures": "Relaxed in ωB97X-D3(BJ) and def2-TZVP (def2-SVP on C and H past 12 atoms), with core potentials beyond Kr, and with diffuse s and p functions for an anion. Differences of its forces gave the harmonic vibrations. Hirshfeld's charges and spins rest on spherical, spin-restricted Hartree–Fock atoms in their ground configurations, with fractional fillings.", "search": "A neutral's shapes, conformers and spins were searched with the learned potential OrbMol-v2, and then with DFT. Each ion was relaxed in its likely spins, first in def2-SVP, from the neutral's structure, from forms that the potential proposed and, with up to 8 atoms, from stretched and bent ones. It's the lowest form that any start reached, even if its bonds changed. Other isomers weren't searched for, and may lie lower.", "energies": "Differences of single points on those structures, with all electrons and scalar relativity (X2C), in x2c-TZVPPall with diffuse s, p and d functions (on H, x2c-TZVPall with a diffuse s). Each electronic state is the lowest found in ωB97X-D3(BJ), and the other methods start from it. Open shells are unrestricted, and so is a singlet where that was found to lower it. The main method is ωB97M-V, whose VV10 term is added after convergence, and B2GP-PLYP is a double hybrid. Each species has the spin that is lowest in ωB97M-V, unless all three other functionals put another lower. PBE0, and r²SCAN more so, tend to spread a hole or an extra electron too widely, which makes such ions too stable. An anion counts only if it holds its electron, in ωB97M-V and at its own structure, since the energy of one that doesn't depends on the basis.", "CCSD(T)": "On BHandHLYP's determinant of the same state, in x2c-QZVPPall with diffuse s to f functions (on H, x2c-TZVPPall with diffuse s and p). The empty orbitals are cut to the natural ones with fillings over about 10⁻⁴, and MP2 adds the rest. The valence is correlated, with the outer core of groups 1 to 12 and the filled d shell of groups 13 and 14. It isn't extrapolated to a complete basis.", "shared_terms": "Every method's value includes the same spin–orbit shift, from two-component X2C with Boettger's screening, in a split-valence basis, with 30% exact and 70% non-collinear Slater exchange, whose spin part is scaled where a transition metal's spin would otherwise change. In tests that scaling itself lowered a state by up to 0.14 eV (2% of an ionisation energy), and which states had it isn't recorded. The shift can also miss much of a degenerate level's lowering, which matters most in small radicals of heavy metals. Adiabatic values and thresholds are for 0 K, with the same unscaled zero-point energies. Vertical ones have none. An affinity is positive where the anion lies below the neutral.", "neutrals_whose_search_was_refined_in_PBE0-D3(BJ)_in_dft": ["CuF"]}, "checks_against_measurements": ["On 24 measured vertical ionisation energies of transition metals' compounds (d⁰ and d¹⁰ halides and oxides, metallocenes and two carbonyls), ωB97M-V is off by a mean of 0.22 eV (2.3%), which passes the limit of 5% that was set beforehand, as do its trends. Its mean signed error is -0.7%, and its largest is 0.64 eV. Its differences between related molecules are 32% off, and 27 of the 30 that are clearly not zero have the right sign. The other methods' mean errors are PBE0-D3(BJ) 3.5% on 24, r²SCAN-D4 4.2% on 24, B2GP-PLYP-D3(BJ) 4.2% on 24, CCSD(T) 1.6% on 16.", "On 23 measured adiabatic ionisation energies of transition metals' compounds (small oxides, carbonyls, Cp compounds and three monofluorides), ωB97M-V is off by a mean of 0.22 eV (2.9%), which passes the limit of 5% that was set beforehand, as do its trends. It had no case like this one, so this counts as unchecked.", "On 36 measured adiabatic electron affinities of transition metals' compounds (mostly oxides and carbonyls, with only two halides), ωB97M-V is off by a mean of 0.20 eV (9.8%), which passes the limit of 12% that was set beforehand, as do its trends. It had no case like this one, so this counts as unchecked.", "On 14 measured vertical detachment energies (two thirds of them of metal halides' closed-shell anions), ωB97M-V is off by a mean of 0.13 eV (2.7%), but that is too few to judge. It gave no value for 1 more. Its mean signed error is -2.0%, and its largest is 0.22 eV. Its differences between related molecules are 17% off, and 5 of the 5 that are clearly not zero have the right sign. The other methods' mean errors are PBE0-D3(BJ) 11.1% on 14, r²SCAN-D4 15.0% on 14, B2GP-PLYP-D3(BJ) 5.4% on 14, CCSD(T) 1.2% on 14.", "On 16 measured thresholds of dissociative ionisation (of halomethanes, three hydrides and three carbonyls), ωB97M-V is off by a mean of 0.25 eV (2.1%), which passes the limit of 3% that was set beforehand, as do its trends. It had no case like this one, so this counts as unchecked.", "Vertical affinities and the other thresholds have no check of their own."], "check_of_the_search": "120 of these molecules, of up to 25 atoms, were drawn at random and calculated again from other starts, with twice the search. Of 63 main-group ones, 59 kept their ionisation energies and adiabatic affinity within 0.05 eV (about 0.5% of an ionisation energy), and in 1 a value changed by over 0.2 eV or only one search found the ion. Of 57 with a transition metal, 54 kept their ionisation energies and adiabatic affinity within 0.05 eV (about 0.5% of an ionisation energy), and in none a value changed by over 0.2 eV or only one search found the ion.", "check_in_a_second_code": "Psi4 1.11 repeated ωB97M-V's single points for 56 small molecules drawn at random, from its own first guess and with no search for the electronic state. Of 99 adiabatic ionisation energies and affinities, 88 agree within 0.02 eV (about 0.2% of an ionisation energy, or 1% of an affinity), and 9 differ by over 0.1 eV. In 8 of those Psi4's total energies are the higher, as they would be if it stopped in a higher state. The median difference is 0.3 meV. ", "doubts": ["Some of these results are doubtful; see the notes after them."], "ionisation": {"vertical_ionisation_energy": {"eV": {"ωB97M-V": 10.45, "PBE0-D3(BJ)": 10.37, "r²SCAN-D4": 10.37, "B2GP-PLYP-D3(BJ)": 11.1, "CCSD(T)": 10.68}, "agreement": "They agree on its sign, and span 0.73 eV (7% of ωB97M-V's).", "of_which_eV": {"spin–orbit": -0.03}}, "adiabatic_ionisation_energy": {"eV": {"ωB97M-V": 10.36, "PBE0-D3(BJ)": 10.27, "r²SCAN-D4": 10.28, "B2GP-PLYP-D3(BJ)": 10.96, "CCSD(T)": 10.54}, "agreement": "They agree on its sign, and span 0.69 eV (7% of ωB97M-V's).", "of_which_eV": {"zero-point": 0.01, "spin–orbit": -0.02}}, "the_ion's_relaxation_from_the_neutral's_structure_in_ωB97M-V_eV": -0.11, "the_orbital_that_is_emptied_in_ωB97M-V": {"percent_on": {"Cu 3d": 58, "F 2p": 25, "Cu 4s": 14}, "rms_radius_Å": 1.1, "without_that_electron_it_is_a": "doublet"}}, "attachment": {"vertical_electron_affinity": {"eV": {"ωB97M-V": 1.16, "PBE0-D3(BJ)": 1.31, "r²SCAN-D4": 1.52, "B2GP-PLYP-D3(BJ)": 1.25, "CCSD(T)": 1.23}, "agreement": "They agree on its sign, and span 0.36 eV (31% of ωB97M-V's).", "of_which_eV": {"spin–orbit": 0.0}}, "adiabatic_electron_affinity": {"eV": {"ωB97M-V": 1.19, "PBE0-D3(BJ)": 1.33, "r²SCAN-D4": 1.52, "B2GP-PLYP-D3(BJ)": 1.25, "CCSD(T)": 1.22}, "agreement": "They agree on its sign, and span 0.33 eV (28% of ωB97M-V's).", "of_which_eV": {"zero-point": 0.01, "spin–orbit": 0.0}}, "anion's_vertical_detachment_energy": {"eV": {"ωB97M-V": 1.3, "PBE0-D3(BJ)": 1.45, "r²SCAN-D4": 1.67, "B2GP-PLYP-D3(BJ)": 1.37, "CCSD(T)": 1.36}, "agreement": "They agree on its sign, and span 0.37 eV (28% of ωB97M-V's).", "of_which_eV": {"spin–orbit": 0.0}}, "the_ion's_relaxation_from_the_neutral's_structure_in_ωB97M-V_eV": -0.03, "the_extra_electron's_orbital_in_the_relaxed_anion_in_ωB97M-V": {"percent_on": {"Cu 4s": 73, "F 2p": 6, "beyond the free atoms' filled and partly filled shells": 16}, "rms_radius_Å": 2.1, "without_that_electron_it_is_a": "singlet"}}, "breaking": {"a_threshold_is": "The least energy that an electron has to bring, for two parts at rest in their lowest forms. An ion can appear later than that, since no barrier or rate of breaking is calculated, and attachment happens only at the molecule's resonances, which aren't calculated either. A negative threshold means that the step gives out energy. To break a bond into neutrals or an ion pair, an electron usually has to excite the molecule first, which can take several eV more than the energy given. Only the breaks that are listed were calculated, and another, such as one within a ligand or the loss of H2 or HX, may need less.", "breaks": [{"parts": [{"species": "Cu", "name": "copper atom", "spins": {"Cu": "doublet", "Cu⁺": "singlet", "Cu⁻": "singlet"}, "in_ωB97M-V_eV": {"adiabatic ionisation energy": 7.7, "adiabatic electron affinity": 1.09}}, {"species": "F", "name": "fluorine atom", "spins": {"F": "doublet", "F⁺": "triplet", "F⁻": "singlet"}, "in_ωB97M-V_eV": {"adiabatic ionisation energy": 17.43, "adiabatic electron affinity": 3.34}}], "thresholds": [{"bond dissociation energy at 0 K": "CuF → Cu + F", "eV": {"ωB97M-V": 4.21, "PBE0-D3(BJ)": 3.93, "r²SCAN-D4": 4.19, "B2GP-PLYP-D3(BJ)": 4.12, "CCSD(T)": 4.25}, "agreement": "They agree on its sign, and span 0.32 eV (8% of ωB97M-V's).", "of_which_eV": {"zero-point": -0.04, "spin–orbit": 0.0}}, {"dissociative ionisation": "e⁻ + CuF → Cu⁺ + F + 2 e⁻", "eV": {"ωB97M-V": 11.91, "PBE0-D3(BJ)": 11.93, "r²SCAN-D4": 12.46, "B2GP-PLYP-D3(BJ)": 11.95, "CCSD(T)": 11.99}, "agreement": "They agree on its sign, and span 0.55 eV (5% of ωB97M-V's).", "of_which_eV": {"zero-point": -0.04, "spin–orbit": 0.0}, "dissociation_energy_of_CuF⁺_into_these_in_ωB97M-V_eV": 1.55}, {"dissociative ionisation": "e⁻ + CuF → Cu + F⁺ + 2 e⁻", "eV": {"ωB97M-V": 21.64, "PBE0-D3(BJ)": 21.37, "r²SCAN-D4": 21.71, "B2GP-PLYP-D3(BJ)": 21.49, "CCSD(T)": 21.58}, "agreement": "They agree on its sign, and span 0.34 eV (2% of ωB97M-V's).", "of_which_eV": {"zero-point": -0.04, "spin–orbit": 0.0}, "dissociation_energy_of_CuF⁺_into_these_in_ωB97M-V_eV": 11.29}, {"dissociative attachment": "e⁻ + CuF → Cu⁻ + F", "eV": {"ωB97M-V": 3.12, "PBE0-D3(BJ)": 2.85, "r²SCAN-D4": 2.95, "B2GP-PLYP-D3(BJ)": 3.06, "CCSD(T)": 3.02}, "agreement": "They agree on its sign, and span 0.27 eV (9% of ωB97M-V's).", "of_which_eV": {"zero-point": -0.04, "spin–orbit": 0.0}, "dissociation_energy_of_CuF⁻_into_these_in_ωB97M-V_eV": 4.32}, {"dissociative attachment": "e⁻ + CuF → Cu + F⁻", "eV": {"ωB97M-V": 0.88, "PBE0-D3(BJ)": 0.71, "r²SCAN-D4": 0.9, "B2GP-PLYP-D3(BJ)": 0.77, "CCSD(T)": 0.91}, "agreement": "They agree on its sign, and span 0.20 eV (23% of ωB97M-V's).", "of_which_eV": {"zero-point": -0.04, "spin–orbit": 0.0}, "dissociation_energy_of_CuF⁻_into_these_in_ωB97M-V_eV": 2.07}, {"ion pair": "e⁻ + CuF → Cu⁺ + F⁻ + e⁻", "eV": {"ωB97M-V": 8.58, "PBE0-D3(BJ)": 8.71, "r²SCAN-D4": 9.18, "B2GP-PLYP-D3(BJ)": 8.6, "CCSD(T)": 8.65}, "agreement": "They agree on its sign, and span 0.60 eV (7% of ωB97M-V's).", "of_which_eV": {"zero-point": -0.04, "spin–orbit": 0.0}}]}], "notes": ["In ωB97M-V the lowest dissociative ionisation here is e⁻ + CuF → Cu⁺ + F + 2 e⁻, at 11.91 eV. It's the lowest in the other methods too.", "In ωB97M-V the lowest dissociative attachment here is e⁻ + CuF → Cu + F⁻, at 0.88 eV. It's the lowest in the other methods too."]}, "structures": [{"species": "CuF", "spin": "singlet", "in_ωB97X-D3(BJ)": {"parts": [{"part": "Cu", "count": 1, "Hirshfeld_charge_e": 0.47}, {"part": "F", "count": 1, "distances_Å": {"Cu–F": 1.774}, "Hirshfeld_charge_e": -0.47}], "zero_point_energy_eV": 0.037, "harmonic_wavenumbers_cm⁻¹": "590", "atoms_Å": "Cu 0.000 0.000 0.000; F -0.003 0.636 1.656"}}, {"species": "CuF⁺", "spin": "doublet", "⟨S²⟩_in_ωB97M-V": 0.75, "starts_relaxed": {"by DFT": 4}, "in_ωB97X-D3(BJ)": {"parts": [{"part": "Cu", "count": 1, "Hirshfeld_charge_e": 1.21, "Hirshfeld_spin": 0.68}, {"part": "F", "count": 1, "distances_Å": {"Cu–F": 1.695}, "Hirshfeld_charge_e": -0.21, "Hirshfeld_spin": 0.32}], "zero_point_energy_eV": 0.042, "harmonic_wavenumbers_cm⁻¹": "685", "atoms_Å": "Cu 0.000 0.000 0.000; F -0.045 0.638 1.570"}}, {"species": "CuF⁻", "spin": "doublet", "⟨S²⟩_in_ωB97M-V": 0.76, "starts_relaxed": {"by DFT": 4}, "in_ωB97X-D3(BJ)": {"parts": [{"part": "Cu", "count": 1, "Hirshfeld_charge_e": -0.44, "Hirshfeld_spin": 0.95}, {"part": "F", "count": 1, "distances_Å": {"Cu–F": 1.873}, "Hirshfeld_charge_e": -0.56, "Hirshfeld_spin": 0.05}], "zero_point_energy_eV": 0.028, "harmonic_wavenumbers_cm⁻¹": "445", "atoms_Å": "Cu 0.000 0.000 0.000; F -0.034 0.708 1.734"}}], "notes_on_the_results": {"doubts": ["ωB97M-V's vertical ionisation energy is 0.45 eV (4%) below the measured value that our check had for this molecule. CCSD(T) is within 0.22 eV of it.", "The double hybrid lies 0.65 eV outside the other functionals' range for the vertical ionisation energy (and over 0.6 eV for the adiabatic ionisation energy). Either side may be wrong, as where one determinant describes a species badly."]}, "run_times": ["ωB97X-D3(BJ) relaxations of a neutral species, with its vibrations, and its single points in four functionals and with spin–orbit coupling, and its ions at that structure, its Hartree–Fock orbitals and its dipole in small fields, in PySCF, 3 runs (1 to 2 atoms): 14 to 63 s each on 4 vCPUs (AMD EPYC, Intel Xeon).", "CCSD(T) in a quadruple-zeta basis, in PySCF, 3 runs (2 atoms): 59 to 134 s each on 8 vCPUs (AMD EPYC).", "ωB97X-D3(BJ) relaxations of a cation, with its vibrations, and its single points in four functionals and with spin–orbit coupling, in PySCF, 3 runs (1 to 2 atoms): 10 to 90 s each on 4 vCPUs (AMD EPYC).", "ωB97X-D3(BJ) relaxations of an anion, with its vibrations, and its single points in four functionals and with spin–orbit coupling, in PySCF, 3 runs (1 to 2 atoms): 13 to 85 s each on 4 vCPUs (AMD EPYC).", "CCSD(T) in a quadruple-zeta basis, in PySCF, 6 runs (1 atoms): 7 to 32 s each on 4 vCPUs (AMD EPYC)."]}